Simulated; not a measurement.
{"formula": "MgZnO2", "space_group": "Pmc2_1", "property": "a dopant's or impurity's charge states, levels and formation energy", "of": {"defect": "K on Zn's site"}, "series": ["Guests on Zn's site in MgZnO2 (Pmc2_1)", "K on Zn's site in different crystals"], "results": {"r²SCAN": {"method": {"name": "r²SCAN supercell at one k-point, searched from several starting structures in PBEsol, corrected for its size, and set against HSE06's band edges, with the energies of the states that are stable or nearly so from a larger supercell of 160 atoms", "program": "VASP 6.6.1 for the supercells and the alignment of the band edges, and our DFT code for the host's permittivities, gap in HSE06 and competing phases, with our own scripts for the search, the relaxations and the size correction", "known_error": "As it's run here, 23 levels of single acceptors were 0.20 eV from measured ones on average, or 48% of their mean depth, and mostly too deep. It gave no value for 1 more, which may be the harder ones. The tests of the method as it's run here weren't blind: the calculation, and our rules for which values count, were refined after results on those cases had been seen, though nothing was fitted to them. With earlier builds and no larger supercell, a blind test missed our pass mark on 15 acceptors, whose depths were 0.20 eV from measured ones on average (75% of the mean depth), and mostly too large. Localised holes have come out as much as 0.8 eV too deep, which for Zn in Ga₂O₃ was 108% of the measured depth. Formation energies were checked only for 8 interstitial 3d metals in Si, and were 0.43 eV (16%) from measured ones on average, and mostly too low.", "formation_energies": "They are VASP's, all raised by 0.04 eV, which is our DFT code's difference from it on single points at a charge of −1, each with its own elements. That is because VASP's PAW files here are lighter."}, "values": {"host_band_gap_in_HSE06_eV": 3.87, "stable_charges": [0, -1], "further_charges_may_be_stable": true, "transition_levels": [{"charges": "0/-1", "rests_on": "the carrier's orbital in the distorted cell without it, which avoids self-interaction", "above_valence_band_eV": 1.46, "below_conduction_band_eV": 2.4, "kind": "hole localised at the defect"}], "formation_energy_with_fermi_level_at_valence_band_top_eV": {"+1": 3.71, "0": 2.78, "-1": 4.24}, "formation_energy_with_fermi_level_in_mid_gap_eV": 2.31, "growth_for_these_energies": {"favours_the_defect": "most", "chemical_potentials_from_elements_at_0_K_eV": {"K": -1.68, "Zn": -2.18}, "in_equilibrium_with": ["the phases into which the crystal would decompose, in its place", "O₂ gas at 1000 K and 1 bar", "solid K₂Zn₃O₄ from the Materials Project", "solid ZnO from the Materials Project"]}, "unpaired_electrons": {"0": 1, "-1": 0}, "capture_of_a_carrier": {"charge_before": 0, "captures": "electron", "zero_phonon_line_eV": 2.4, "relaxation_energy_eV": 0.88, "mean_phonon_energy_meV": 54, "huang_rhys_factor": 16.4, "classical_barrier_to_nonradiative_capture_eV": 0.65, "emission_peak_if_radiative_eV": 1.52, "emission_width_at_300_K_eV": 0.58}}, "bader_charges": {"method": "Bader's partition of r²SCAN's density in our DFT code, on VASP's structures and spins, in units of e. They are usually much smaller than formal charges.", "by_the_cell's_charge": {"−1": {"guest": 0.76, "atom_that_it_replaces": 1.27, "nearest_neighbours": [{"element": "O", "count": 4, "mean_charge": -1.54, "in_the_perfect_crystal": -1.5}]}}}, "second_code": {"method": "Our DFT code repeated the stable states in r²SCAN as single points on VASP's structures and spins, with its own PAW files and its own energies of the elements. It then searched each for a lower electronic state, with the spin free and the atoms held. The structures, the band edges, any change in a larger supercell and any hydrogen-like estimate are taken from the first calculation, so those aren't checked. For a localised carrier only the closed shell at its structure was repeated, since its energy is taken from that.", "levels_above_valence_band": {"(0/−1)": {"VASP_eV": 1.46, "dft_eV": 1.46, "difference_as_percent_of_the_gap": 0.0}}, "formation_energy_from_the_elements_in_mid_gap": {"VASP_eV": 2.77, "dft_eV": 2.81, "difference_as_percent": 1.3}, "search_by_charge": {"−1": "It found no state more than 0.05 eV lower."}}}, "HSE06": {"method": {"name": "HSE06 supercell at one k-point, with the atoms relaxed from where r²SCAN left them after a search in PBEsol, and from its own state with a further hole, and corrected for its size, with r²SCAN's changes of energy in a larger supercell of 160 atoms", "program": "Our DFT code, after the semilocal runs in VASP 6.6.1, with our own scripts for the search, the relaxations and the size correction", "known_error": "As it's run here, 22 levels of single acceptors were 0.12 eV from measured ones on average, or 29% of their mean depth. It gave no value for 2 more, which may be the harder ones. The tests of the method as it's run here weren't blind: the calculation, and our rules for which values count, were refined after results on those cases had been seen, though nothing was fitted to them. It usually binds a localised hole less deeply than the study in r²SCAN does."}, "values": {"host_band_gap_eV": 3.87, "stable_charges": [1, 0, -1], "further_charges_may_be_stable": true, "transition_levels": [{"charges": "+1/0", "above_valence_band_eV": 0.42, "below_conduction_band_eV": 3.45}, {"charges": "0/-1", "above_valence_band_eV": 0.94, "below_conduction_band_eV": 2.93}], "capture_of_a_carrier": {"charge_before": 0, "captures": "electron", "zero_phonon_line_eV": 2.93, "relaxation_energy_eV": 1.03, "mean_phonon_energy_meV": 54, "huang_rhys_factor": 19.1, "classical_barrier_to_nonradiative_capture_eV": 0.88, "emission_peak_if_radiative_eV": 1.9, "emission_width_at_300_K_eV": 0.63}}}, "DD-RSH-CAM": {"method": {"name": "DD-RSH-CAM supercell at one k-point, with the atoms relaxed from where r²SCAN left them after a search in PBEsol, and from its own state with a further hole, and corrected for its size, with r²SCAN's changes of energy in a larger supercell of 160 atoms", "program": "Our DFT code, after the semilocal runs in VASP 6.6.1, with our own scripts for the search, the relaxations and the size correction", "known_error": "As it's run here, 20 levels of single acceptors were 0.53 eV from measured ones on average, or 122% of their mean depth, and mostly too deep. We count that as a miss. It gave no value for 4 more, which may be the harder ones. The tests of the method as it's run here weren't blind: the calculation, and our rules for which values count, were refined after results on those cases had been seen, though nothing was fitted to them. Localised holes have come out over 1 eV too deep, which for Li in MgO is over 150% of the measured depth."}, "values": {"host_band_gap_eV": 5.73, "stable_charges": [1, 0, -1], "further_charges_may_be_stable": true, "transition_levels": [{"charges": "+1/0", "above_valence_band_eV": 2.01, "below_conduction_band_eV": 3.72}, {"charges": "0/-1", "above_valence_band_eV": 2.53, "below_conduction_band_eV": 3.2}], "capture_of_a_carrier": {"charge_before": 0, "captures": "electron", "zero_phonon_line_eV": 3.2, "relaxation_energy_eV": 1.27, "mean_phonon_energy_meV": 52, "huang_rhys_factor": 24.5, "classical_barrier_to_nonradiative_capture_eV": 0.73, "emission_peak_if_radiative_eV": 1.93, "emission_width_at_300_K_eV": 0.69}}}}, "agreement": "The functionals r²SCAN, HSE06 and DD-RSH-CAM agree that this defect can turn negative (an acceptor level), but not on whether it can also turn positive (a donor level): in r²SCAN it is stable at a charge of 0 and −1; in HSE06 and DD-RSH-CAM at +1, 0 and −1. A level counts here however deep it is, and needn't dope the crystal. Further charges may be stable in each. Of the levels that can be compared, (+1/0) differs most: HSE06 and DD-RSH-CAM put it 11% and 35% of the way up their gaps, and differ by 24% of the gap. These results aren't independent: the hybrids start from r²SCAN's structures and spins, from each other's, or from their own with a further hole, and try no other charge, and r²SCAN takes HSE06's band edges. At a charge of +1 their spins differ, with a net moment of 0 μB in r²SCAN, 2 μB in HSE06 and 2 μB in DD-RSH-CAM.", "formation_energy_from_the_elements_in_mid_gap": {"about": "The guest comes from its element at 0 K, and any atom that it replaces returns to its own, so no compound limits their chemical potentials. The Fermi level is in the middle of HSE06's gap, and each method has its own lowest charge there. The elements have r²SCAN's structures and magnetic orders in each method, but for weak moments and moves worth under 0.05 eV, and any change that r²SCAN found in a larger supercell is added in each, unless the notes on HSE06 say otherwise. Unless it's noted otherwise, the r²SCAN and rev-vdW-DF2 values are VASP's, shifted by our DFT code's difference from it on single points in r²SCAN. The HSE06 value comes from the same code and supercells as its levels, with no dispersion forces. The rev-vdW-DF2 value comes from single points in VASP on r²SCAN's structures and spins, at each charge within 0.5 eV of the lowest in r²SCAN. HSE06's and rev-vdW-DF2's formation energies haven't been checked against measurements.", "r²SCAN": {"program": "VASP, shifted towards our DFT code", "charge": -1, "energy_eV": 2.81}, "HSE06": {"program": "our DFT code", "charge": -1, "energy_eV": 3.08, "by_charge_with_fermi_level_at_valence_band_top_eV": {"+1": 3.65, "0": 4.08, "−1": 5.01}}, "rev-vdW-DF2": {"program": "VASP, shifted towards our DFT code", "charge": -1, "energy_eV": 2.72}, "agreement": {"on_the_sign": "they agree", "spread_eV": 0.36, "spread_as_percent_of_the_mean_size": 13}}, "explaining_quantities": {"about": "These are for the first supercell, and the charges that came out stable, except those whose energy is only an estimate. Each functional relaxes from the last one's structure, and stops once it's predicted to gain under 8 meV more (16 in r²SCAN, after its first step), so distances may be a few hundredths of an Å off its own minimum, or still the last one's. One k-point can split bonds that should be equal, by as much as 6% for a soft centre in a narrow gap, and so a splitting of that size doesn't show a real distortion. A guest's move off its site may be false too. Orbitals are Kohn–Sham ones at the supercell's one k-point, which misses the band edges, and count from that functional's own valence-band top with no correction for the cell's charge, so they aren't transition levels. The nearest atoms needn't all be bonded.", "host_band_edges_on_r²SCAN's_structure_with_the_mean_potentials_aligned": {"r²SCAN": {"valence_band_top_eV": 0.0, "conduction_band_bottom_eV": 2.66}, "HSE06": {"valence_band_top_eV": -0.92, "conduction_band_bottom_eV": 2.95}}, "host_static_permittivity_in_r²SCAN_principal_values": [6.5, 6.9, 7.7], "r²SCAN": {"moments_and_shares": "within VASP's atomic spheres", "nearest_atoms_of_the_replaced_atom_Å": {"O": [1.97, 1.98, 1.98, 1.99]}, "by_charge": {"0": {"nearest_atoms_Å": {"O": [2.37, 2.39, 2.4, 2.44]}, "guest_off_its_site_Å": 0.16, "largest_move_of_a_host_atom_Å": 0.54, "percent_of_the_trapped_carrier_on_the_guest": 8}, "-1": {"no_atom_moved_in_this_functional": true, "nearest_atoms_Å": {"O": [2.39, 2.4, 2.4, 2.44]}, "guest_off_its_site_Å": 0.04, "largest_move_of_a_host_atom_Å": 0.46, "the_cell's_moment_μB": 0, "highest_filled_orbital": {"eV": 0.26, "percent_on_the_guest": 4}, "lowest_empty_orbital": {"eV": 3.66, "percent_on_the_guest": 2}}}}, "HSE06": {"moments_and_shares": "Hirshfeld's and Voronoi's, in our DFT code", "nearest_atoms_of_the_replaced_atom_Å": {"O": [1.97, 1.98, 1.98, 1.99]}, "by_charge": {"+1": {"nearest_atoms_Å": {"O": [2.38, 2.41, 2.43, 2.44]}, "guest_off_its_site_Å": 0.15, "largest_move_of_a_host_atom_Å": 0.54, "the_cell's_moment_μB": 2, "moment_on_the_guest_μB": 0.07, "highest_filled_orbital": {"eV": 0.14, "percent_on_the_guest": 3}, "lowest_empty_orbital": {"eV": 1.3, "percent_on_the_guest": 4}}, "0": {"nearest_atoms_Å": {"O": [2.38, 2.39, 2.4, 2.44]}, "guest_off_its_site_Å": 0.16, "largest_move_of_a_host_atom_Å": 0.58, "the_cell's_moment_μB": 1, "moment_on_the_guest_μB": 0.04, "highest_filled_orbital": {"eV": 0.23, "percent_on_the_guest": 3}, "lowest_empty_orbital": {"eV": 1.45, "percent_on_the_guest": 4}}, "-1": {"nearest_atoms_Å": {"O": [2.39, 2.4, 2.4, 2.44]}, "guest_off_its_site_Å": 0.03, "largest_move_of_a_host_atom_Å": 0.44, "the_cell's_moment_μB": 0, "highest_filled_orbital": {"eV": 0.28, "percent_on_the_guest": 3}, "lowest_empty_orbital": {"eV": 4.89, "percent_on_the_guest": 1}}}}, "DD-RSH-CAM": {"moments_and_shares": "Hirshfeld's and Voronoi's, in our DFT code", "nearest_atoms_of_the_replaced_atom_Å": {"O": [1.98, 1.98, 1.98, 1.99]}, "by_charge": {"+1": {"nearest_atoms_Å": {"O": [2.38, 2.4, 2.4, 2.45]}, "guest_off_its_site_Å": 0.15, "largest_move_of_a_host_atom_Å": 0.5, "the_cell's_moment_μB": 2, "moment_on_the_guest_μB": 0.07, "highest_filled_orbital": {"eV": 0.16, "percent_on_the_guest": 3}, "lowest_empty_orbital": {"eV": 4.25, "percent_on_the_guest": 6}}, "0": {"nearest_atoms_Å": {"O": [2.38, 2.39, 2.39, 2.45]}, "guest_off_its_site_Å": 0.14, "largest_move_of_a_host_atom_Å": 0.54, "the_cell's_moment_μB": 1, "moment_on_the_guest_μB": 0.04, "highest_filled_orbital": {"eV": 0.25, "percent_on_the_guest": 3}, "lowest_empty_orbital": {"eV": 4.47, "percent_on_the_guest": 6}}, "-1": {"nearest_atoms_Å": {"O": [2.39, 2.4, 2.4, 2.45]}, "guest_off_its_site_Å": 0.02, "largest_move_of_a_host_atom_Å": 0.45, "the_cell's_moment_μB": 0, "highest_filled_orbital": {"eV": 0.31, "percent_on_the_guest": 3}, "lowest_empty_orbital": {"eV": 6.78, "percent_on_the_guest": 1}}}}}, "structure": {"host": {"relaxed_in": "r²SCAN", "relaxed_by": "our DFT code", "cell": {"a": 3.265, "b": 5.614, "c": 5.153}, "sites": [["Mg", "2a", 0, 0.1706, 0], ["Zn", "2b", 0.5, 0.333, 0.5002], ["O", "2a", 0, 0.1638, 0.6163], ["O", "2b", 0.5, 0.3324, 0.1146]], "starting_structure": "an ordered model of a disordered alloy, made by putting other elements into a structure from the Materials Project or the Crystallography Open Database and relaxing it with the learned potential PET-OMat"}, "defect_in_r²SCAN": {"supercell_vectors_Å": [[-6.529, 5.614, 5.153], [-6.529, 5.614, -5.153], [-6.529, -5.614, 5.153]], "the_16_nearest_atoms_from_the_guest_by_charge_Å": {"0": [["O", 1.94, -1.12, 0.76], ["O", -0.13, 2.29, 0.65], ["O", -2.04, -1.06, 0.69], ["O", -0.12, 0.05, -2.44], ["O", -0.13, 0.05, 3.06], ["Zn", -0.14, 1.99, 2.55], ["Zn", 3.27, 0.11, -0.09], ["Mg", -1.81, -0.88, 2.59], ["Mg", 1.52, -0.86, -2.79], ["Mg", 1.54, -0.89, 2.77], ["Mg", 1.56, -2.91, -0.09], ["Zn", -0.12, 1.96, -2.67], ["Mg", 1.5, 2.96, -0.05], ["Mg", -1.83, -2.8, -0.05], ["Mg", -1.78, -0.86, -2.7], ["Zn", -3.4, 0.04, -0.04]], "-1": [["O", 0.04, 2.29, 0.71], ["O", 1.97, -1.16, 0.73], ["O", -1.94, -1.19, 0.77], ["O", 0.03, -0.01, -2.44], ["O", 0.04, -0.01, 3.12], ["Zn", 0.04, 1.91, 2.6], ["Zn", -3.25, -0.04, -0.01], ["Mg", -1.64, -0.97, 2.65], ["Zn", 0.04, 1.9, -2.66], ["Mg", 1.71, -0.96, 2.62], ["Mg", -1.62, -0.94, -2.7], ["Mg", -1.61, 2.88, -0.02], ["Zn", 3.31, -0.03, -0.02], ["Mg", 1.69, -0.93, -2.7], ["Mg", -1.66, -2.89, -0.02], ["Mg", 1.69, 2.88, -0.02]]}}}, "notes": {"on all the methods": ["Charges from +1 to −1 were calculated, in a supercell of 64 atoms whose images lie 10.0 Å apart. There, at one mean-value k-point, away from Γ, VASP relaxed 22 defect structures with PBEsol, and then, with r²SCAN, the best at each charge that the defect held. A relaxation stops, often at its first step in the second functional, once it is predicted to gain under 4 meV more in the first or 8 meV in the second (16 after its first step), and that gain is counted. One that runs out of steps may have up to 50 meV left. The size correction (after Kumagai and Oba) uses a static permittivity of 6.5 to 7.7 by axis. Of the structures in PBEsol, 4 began from random distortions, at a charge of −1. Where PBEsol left other forms near the best there, the lowest few were relaxed in r²SCAN too. Last, two in PBEsol began from the best structure of a nearby charge. That stage found no clearly lower state that is counted.", "Only the nearest neighbours are listed, so longer bonds may be left out.", "Every value leaves out spin–orbit coupling, which in r²SCAN hardly changes the host's gap.", "The host was relaxed with its symmetry kept. On a coarser k-mesh that both codes took, VASP's gap with the supercell's PAW files differs from our DFT code's in HSE06 by −0.040 eV (−1.0%), and in DD-RSH-CAM by −0.059 eV (−1.0%). The conduction-band bottom is set by our DFT code's gap, so depths below it from VASP's cells would change by as much against VASP's own.", "DD-RSH-CAM's share of exact exchange comes from the electronic permittivity in r²SCAN, and wasn't made self-consistent. Fitted to the screening in the random-phase approximation on r²SCAN's bands, its inverse range is 1.39 Å⁻¹.", "The search can still miss a lower structure. In 91 settled defects of a random sample, twelve further random starting structures at each charge that they held lowered the least energy at some Fermi level by over 0.1 eV in 11, in r²SCAN's first supercell. The median of those falls was 0.4 eV (17% of the gap), and the largest 1.9 eV. Counting unstable charges too, 27 of 424 states fell by over 0.1 eV. This record's values include no such further random structures.", "To scale any error here, 0.1 eV is 2.6% of this crystal's gap in HSE06. The tests and other runs of ours that the methods' notes cite mostly used earlier builds of the programs."], "on r²SCAN": ["Aligned by the mean electrostatic potential, HSE06's valence-band top lies 0.92 eV below r²SCAN's, and its conduction-band bottom 0.29 eV above r²SCAN's, whose gap is 2.66 eV with the supercell's settings. Unless it is said below, a deep level stays put while those edges move, so its depth changes by that edge's shift.", "With r²SCAN, VASP also relaxed the states that are stable or nearly so in a larger supercell, of 160 atoms whose images lie 13.1 Å apart, and corrected them likewise. That changed their energies by 0.00 eV at 0 with the hole trapped and −0.03 eV at −1. The results include those changes, while the structures and the relaxation that follows a capture are the first cell's. Any other charge takes the change of the nearest one that was repeated without a trapped carrier. Counting from the valence-band top, the first cell alone gave (0/−1) at 1.49 eV.", "At the level (0/−1) the hole is localised on a single O (one with 1 K, 2 Mg and 1 Zn neighbours). Its energy is taken from the orbital that it empties, in the distorted cell with that orbital filled, since r²SCAN would spread it out, and moves with the valence-band top from r²SCAN to HSE06. It isn't known whether the defect can turn positive, since no starting structure put a second hole into the first one's distortion.", "At a charge of −1, it has 4 O at 2.39 to 2.44 Å, where Zn had 4 O at 1.98 Å. At a charge of 0 the defect has the localised hole. 73% of its orbital is on one O, with 8% on one K nearby. The O's bond to Zn, of 1.90 Å, lengthens by 0.09 Å, its 2 bonds to Mg, of 1.91 Å, lengthen by between 0.11 and 0.15 Å, and its bond to K, of 2.40 Å, shortens by 0.03 Å.", "These energies put the crystal 51 meV per atom above its competing phases of other formulas, so it is taken as level with them, which narrows the chemical potentials' range or fixes them.", "At a charge of 0 the defect can capture an electron from the conduction-band bottom, which frees 2.40 eV. The atoms then move, by 2.3 amu^½ Å in mass-weighted distance, and give 0.88 eV to phonons, so the emission peaks at 1.52 eV. Of that relaxation, 0.35 eV is the correction for the cell's size, mostly for the ions' polarisation beyond it. The motion and its forces are only those within the cell. By the forces that set off that motion, the phonons' mean energy is 54 meV, and so the Huang–Rhys factor is 16. That makes the band 0.51 eV wide at half its height in the cold, and 0.58 eV at 300 K. The two states' parabolas cross 0.65 eV up, which is the classical barrier to capture without light. Any error in HSE06's gap passes into these energies. Stiff modes rule the phonons' mean energy, so the Huang–Rhys factor is a lower bound. In our tests of an earlier version of this method in GaN, emission peaks were 0.15 to 0.9 eV too low, or 4 to 26% of its gap.", "O₂ is taken as no richer than at 1000 K and 1 bar, and all else is at 0 K. No growth is in equilibrium with so unstable a crystal. ", "The supercell's shape and volume were held, and the strain around this K reaches its images, so the formation energies may be too high or too low.", "HSE06 often makes so wide a gap too narrow, by a few tenths of an eV or, in the widest, by over 2 eV, so levels may lie further from one edge or both than is given, and one just inside the true gap may be missed. The edges' error also passes into the formation energies of charged states, and of those with a shallow or localised carrier.", "The chemical potentials rest on energies at 0 K in r²SCAN, by our DFT code, of the elements, the host and any competing phases, each relaxed within its symmetry and searched for lower magnetic states in small cells. Those phases were picked from lists of known and predicted crystals by earlier calculations and learned potentials' estimates, so one may have been missed. Unmeasured cells that seem to be only the host with a little of the guest weren't counted."], "on HSE06": ["Our DFT code then relaxed the perfect cell and five of the defect's structures in HSE06, on the same lattice. The perfect cell's atoms moved by up to 0.01 Å, which gained 0.01 eV, and the defect's structures were given the same moves beforehand. The valence-band top and the gap of 3.87 eV are HSE06's by our DFT code for the crystal's own cell, whose atoms were relaxed likewise, but on a k-mesh and with its symmetry kept. That hardly changed the gap.", "At each structure's end our DFT code searched for a lower electronic state, with the net spin free. The atoms were held in that search, so it can miss a state that is lower only once they have moved. For the states that count it found none more than 0.03 eV lower.", "At a charge of +1 the defect was also relaxed from this hybrid's state at a charge of 0, with a further hole put on another O nearby, which gave the state that counts, whose gain on relaxing is from there. It takes the larger supercell's change at 0, whatever is said of its own charge.", "With r²SCAN, VASP also relaxed the states that are stable or nearly so in a larger supercell, of 160 atoms whose images lie 13.1 Å apart, and corrected them likewise. That changed their energies by 0.00 eV at 0 and −0.03 eV at −1. HSE06 wasn't run in that cell, and its energies at those charges are given the same changes. Any other charge takes the change of the nearest one that was repeated without a trapped carrier. Where its own hole is spread and not trapped, that state takes the change of the one without it.", "As the Fermi level rises through the gap, the defect's charge goes from +1 to 0, then −1. (+1/0) lies 0.42 eV above the valence-band top and 3.45 eV below the conduction-band bottom. (0/−1) lies 0.94 eV above the valence-band top and 2.93 eV below the conduction-band bottom.", "Counting from the valence-band top, the study from r²SCAN's energies, in the same gap, has (0/−1) at 1.46 eV. That study's energy at a charge of 0 isn't plain r²SCAN's, whose self-interaction tends to spread a carrier. The trapped hole's energy is taken from its orbital, as calculated in the same structure without that carrier.", "At a charge of −1, it has 4 O at 2.39 to 2.44 Å, where Zn had 4 O at 1.98 Å. At a charge of 0, with one unpaired electron and 79% of the atoms' spin on one O, it has 4 O at 2.38 to 2.44 Å, where Zn had 4 O at 1.98 Å. At a charge of +1, with two unpaired electrons and 80% of the atoms' spin on two O, it has 4 O at 2.38 to 2.44 Å, where Zn had 4 O at 1.98 Å.", "The defect's own relaxation in HSE06 gained 0.36 eV at +1, 0.03 eV at 0 and 0.01 eV at −1. With self-interaction taken out, the study in r²SCAN traps a hole 1.46 eV from the valence-band top, at a charge of 0. Methods can differ by half an eV or more on such a carrier, even on one structure.", "At a charge of 0 the defect can capture an electron from the conduction-band bottom, which frees 2.93 eV. The atoms then move, by 2.4 amu^½ Å in mass-weighted distance, and give 1.03 eV to phonons, so the emission peaks at 1.90 eV. Of that relaxation, 0.31 eV is the correction for the cell's size, mostly for the ions' polarisation beyond it. The motion and its forces are only those within the cell. By the forces that set off that motion, the phonons' mean energy is 54 meV, and so the Huang–Rhys factor is 19. That makes the band 0.55 eV wide at half its height in the cold, and 0.63 eV at 300 K. The two states' parabolas cross 0.88 eV up, which is the classical barrier to capture without light. Any error in HSE06's gap passes into these energies. Stiff modes rule the phonons' mean energy, so the Huang–Rhys factor is a lower bound. This hybrid's light, as it's calculated here, wasn't checked against measurement.", "HSE06 often makes so wide a gap too narrow, by a few tenths of an eV or, in the widest, by over 2 eV, so levels may lie further from one edge or both than is given, and one just inside the true gap may be missed.", "The search can miss holes that are trapped on separate anions, and the hybrid was given a further start for them only where its notes say so, on one choice of atoms. So a state with several holes may lie lower than any here, by some tenths of an eV or more, which would move or add levels on the valence band's side.", "A further hole began with its spin parallel to the others. "], "on DD-RSH-CAM": ["Our DFT code then relaxed the perfect cell and five of the defect's structures in DD-RSH-CAM, on the same lattice. The perfect cell's atoms moved by up to 0.01 Å, which gained 0.01 eV, and the defect's structures were given the same moves beforehand. The valence-band top and the gap of 5.73 eV are DD-RSH-CAM's by our DFT code for the crystal's own cell, whose atoms were relaxed likewise, but on a k-mesh and with its symmetry kept. That widened the gap by 0.01 eV. DD-RSH-CAM's share of exact exchange falls from 100% at short range to 30% at long range, which is the inverse of the crystal's electronic permittivity, and is half way between at 0.3 Å.", "At each structure's end our DFT code searched for a lower electronic state, with the net spin free. The atoms were held in that search, so it can miss a state that is lower only once they have moved. For the states that count it found none more than 0.03 eV lower.", "At a charge of +1 the defect was also relaxed from this hybrid's state at a charge of 0, with a further hole put on another O nearby, which gave the state that counts, whose gain on relaxing is from there. It takes the larger supercell's change at 0, whatever is said of its own charge.", "With r²SCAN, VASP also relaxed the states that are stable or nearly so in a larger supercell, of 160 atoms whose images lie 13.1 Å apart, and corrected them likewise. That changed their energies by 0.00 eV at 0 and −0.03 eV at −1. DD-RSH-CAM wasn't run in that cell, and its energies at those charges are given the same changes. Any other charge takes the change of the nearest one that was repeated without a trapped carrier. Where its own hole is spread and not trapped, that state takes the change of the one without it.", "As the Fermi level rises through the gap, the defect's charge goes from +1 to 0, then −1. (+1/0) lies 2.01 eV above the valence-band top and 3.72 eV below the conduction-band bottom. (0/−1) lies 2.53 eV above the valence-band top and 3.20 eV below the conduction-band bottom.", "Counting from the valence-band top, the study from r²SCAN's energies, in HSE06's gap of 3.9 eV, has (0/−1) at 1.46 eV. That puts (0/−1) 2.40 eV below HSE06's conduction-band bottom. That study's energy at a charge of 0 isn't plain r²SCAN's, whose self-interaction tends to spread a carrier. The trapped hole's energy is taken from its orbital, as calculated in the same structure without that carrier.", "At a charge of −1, it has 4 O at 2.39 to 2.45 Å, where Zn had 4 O at 1.98 Å. At a charge of 0, with one unpaired electron and 88% of the atoms' spin on one O, it has 4 O at 2.38 to 2.45 Å, where Zn had 4 O at 1.98 Å. At a charge of +1, with two unpaired electrons and 88% of the atoms' spin on two O, it has 4 O at 2.38 to 2.45 Å, where Zn had 4 O at 1.98 Å.", "The defect's own relaxation in DD-RSH-CAM gained 0.37 eV at +1, 0.07 eV at 0 and 0.02 eV at −1. With self-interaction taken out, the study in r²SCAN traps a hole 1.46 eV from the valence-band top, at a charge of 0. Methods can differ by half an eV or more on such a carrier, even on one structure.", "At a charge of 0 the defect can capture an electron from the conduction-band bottom, which frees 3.20 eV. The atoms then move, by 2.7 amu^½ Å in mass-weighted distance, and give 1.27 eV to phonons, so the emission peaks at 1.93 eV. Of that relaxation, 0.34 eV is the correction for the cell's size, mostly for the ions' polarisation beyond it. The motion and its forces are only those within the cell. By the forces that set off that motion, the phonons' mean energy is 52 meV, and so the Huang–Rhys factor is 24. That makes the band 0.61 eV wide at half its height in the cold, and 0.69 eV at 300 K. The two states' parabolas cross 0.73 eV up, which is the classical barrier to capture without light. Any error in DD-RSH-CAM's gap passes into these energies. Stiff modes rule the phonons' mean energy, so the Huang–Rhys factor is a lower bound. This hybrid's light, as it's calculated here, wasn't checked against measurement.", "In our tests on oxides of Zn, Cd or main-group metals, DD-RSH-CAM's gap was usually wider than the measured one, in nine of them by 0.7 eV on average. So this gap may be too wide, and levels may lie nearer one edge or both than is given.", "The search can miss holes that are trapped on separate anions, and the hybrid was given a further start for them only where its notes say so, on one choice of atoms. So a state with several holes may lie lower than any here, by some tenths of an eV or more, which would move or add levels on the valence band's side.", "A further hole began with its spin parallel to the others. "]}, "run_times": ["HSE06 single point, with a search for lower states, in our DFT code, 2 runs (64 atoms): 70 to 159 s each on 8 vCPUs (AMD EPYC).", "HSE06 relaxation, with a search for lower states, in our DFT code, 6 runs (64 atoms): 133 to 1,207 s each on 8 vCPUs (AMD EPYC, Intel Xeon).", "HSE06 band edges of the host in our DFT code (8 atoms): 12 s on 16 vCPUs (AMD EPYC).", "HSE06 relaxation of the host's own cell in our DFT code (8 atoms): 16 s on 8 vCPUs (AMD EPYC).", "HSE06 band edges of the host in our DFT code (8 atoms): 24 s on 8 vCPUs (AMD EPYC).", "DD-RSH-CAM single point, with a search for lower states, in our DFT code, 2 runs (64 atoms): 218 to 240 s each on 8 vCPUs (AMD EPYC, Intel Xeon).", "DD-RSH-CAM relaxation, with a search for lower states, in our DFT code, 6 runs (64 atoms): 191 to 2,828 s each on 8 vCPUs (AMD EPYC, Intel Xeon).", "DD-RSH-CAM band edges of the host in our DFT code (8 atoms): 14 s on 16 vCPUs (AMD EPYC).", "DD-RSH-CAM relaxation of the host's own cell in our DFT code (8 atoms): 81 s on 8 vCPUs (Intel Xeon).", "DD-RSH-CAM band edges of the host in our DFT code (8 atoms): 54 s on 8 vCPUs (Intel Xeon).", "HSE06 single point of a reference in our DFT code, 2 runs (1 to 2 atoms): 16 to 28 s each on 8 vCPUs (AMD EPYC).", "r²SCAN single point, with a search for lower states, in our DFT code, 3 runs (64 atoms): 29 to 103 s each on 8 vCPUs (AMD EPYC, Intel Xeon).", "r²SCAN single point of a reference in our DFT code, 2 runs (1 to 2 atoms): 4 to 6 s each on 8 vCPUs (AMD EPYC)."]}